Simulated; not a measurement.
{"formula": "Sr2Sb2O2Se3", "space_group": "C2/m", "property": "point defect", "of": {"defect": "N on Se's site", "site": ["Se", "4i", 0.3686, 0, 0.2966]}, "method": {"name": "DD-RSH-CAM supercell at one k-point, with the atoms held where r²SCAN left them after a search in PBEsol, and corrected for its size", "program": "VASP 6.6.1, with our DFT code for the band gap and the permittivities, and pydefect 0.10.1 for the correction", "known_error": "Four deep acceptors' levels were 0.4 to 1.2 eV deeper than measured."}, "notes": ["Only the nearest neighbours are listed, so longer bonds may be left out.", "The remaining notes are on the crystal's structure and ground state.", "A measured crystal that otherwise matches it is reported with a distortion to a lower symmetry, which the calculated one lacks."], "caution": "Some of these results are doubtful; see the notes after them.", "values": {"host_band_gap_eV": 1.23, "stable_charges": [0, -1], "transition_levels": [{"charges": "0/-1", "above_valence_band_eV": 0.0, "below_conduction_band_eV": 1.23, "kind": "shallow acceptor"}]}, "structure": {"cell": {"a": 13.394, "b": 4.036, "c": 9.561, "beta": 123.43}, "sites": [["Sr", "4i", 0.1021, 0, 0.3938], ["Sb", "4i", 0.3082, 0, 0.8553], ["O", "4i", 0.3137, 0, 0.6547], ["Se", "2a", 0, 0, 0], ["Se", "4i", 0.3686, 0, 0.2966]], "relaxed_in": "r²SCAN", "starting_structure": "a calculated one from the Alexandria database"}, "ground_state": {"method": "r²SCAN", "program": "our DFT code", "energy_above_hull_meV_per_atom": 0, "magnetic_order": "none"}, "notes_on_the_results": {"notes": ["By its imaginary polar vibration the perfect crystal would distort at 0 K, and these numbers are for the undistorted form.", "Charges from +1 to −1 were calculated, in a supercell of 54 atoms whose images lie 10.1 Å apart. There, at one mean-value k-point, away from Γ, VASP relaxed eleven defect structures with PBEsol, and then, with r²SCAN, the best at each charge that the defect held. A relaxation stops, often at its first step in the second functional, once it is predicted to gain under 4 meV more in the first or 8 meV in the second, and that gain is counted. One that runs out of steps may have up to 50 meV left. The size correction (after Kumagai and Oba) uses a static permittivity taken as 9 to over 200 by axis. In our DFT code's perturbation theory with r²SCAN a polar vibration is imaginary, at 20i cm⁻¹, so the crystal has no static permittivity of its own, and that vibration is taken as real and very soft. Of two sites it is on the one that is lowest at a charge of −1, by 0.03 eV in PBEsol. Its other charges were started only there, and on another site its levels may differ.", "VASP then ran DD-RSH-CAM on two of the defect's structures and on the perfect cell, with the atoms held. Those are the states that were stable in r²SCAN or might become so, and the hybrid hasn't tested any other charge. The valence-band top is the perfect cell's highest level, moved by r²SCAN's step from its k-point to the true top, and the gap of 1.2 eV is DD-RSH-CAM's by our DFT code. These values leave out spin–orbit coupling, which narrows the ground state's gap by 0.06 eV. DD-RSH-CAM's share of exact exchange falls from 100% at short range to 10% at long range, which is the inverse of the crystal's electronic permittivity, and is half way between at 0.4 Å.", "As the Fermi level rises through the gap, the defect's charge goes from 0 to −1. (0/−1) is shallow: no deeper state of its hole was found, and a hydrogen-like model with a calculated band mass of 0.37 free-electron masses binds it by under 0.01 eV. No positive state was found to be stable in the gap.", "Counting from the valence-band top, the study from r²SCAN's energies, in HSE06's gap of 1.2 eV, has (0/−1) shallow, under 0.01 eV from the valence-band top by a hydrogen-like model.", "At a charge of −1, it has 2 Sb at 2.03 Å, 2 O at 3.00 Å and 2 Sr at 3.49 Å, where Se had 2 Sb at 2.83 Å, 4 Sr at 3.39 to 3.42 Å and 2 O at 3.39 Å (of which 2 Sr are now 3.84 Å away), and lies 0.5 Å off the site.", "In DD-RSH-CAM some of the charge is in a band at a charge of 0, so that state is left out.", "These further numbers aren't settled. A state at a charge of 0 isn't counted, since some of the charge is in a band. If it is counted, then by DD-RSH-CAM's own states, at 0 and −1, (0/−1) lies 0.17 eV inside the valence band. The energy of so spread a hole depends on the cell. At its one k-point, the perfect crystal's highest filled level lies 0.34 eV below the valence-band top, and the hole gains up to 0.17 eV by exchange with itself.", "A shallow level's depth isn't the hybrid's own, since the model takes its mass and permittivity from the study in r²SCAN. In our tests on nine oxides of Zn, Cd or main-group metals, DD-RSH-CAM's gap was always wider than the measured one, by 0.7 eV on average. So this gap may be too wide, and levels may lie nearer one edge or both than is given.", "The remaining notes are on the crystal's structure and ground state.", "Without spin–orbit coupling, a narrow gap in r²SCAN of a compound of Sb, Te, Hg or Tl can be too wide as well as too narrow."]}, "run_times": {"this_property": ["Our DFT code, r²SCAN DFPT permittivity and Born charges with their ground state (9 atoms, 108 k-points, 375-point k-mesh for the density and further k-points of its own for the field's response): 4.2 min on 16 vCPUs (Intel Xeon).", "Our DFT code, RPA@r²SCAN dielectric matrix at one q-point with its ground state (9 atoms, 3 k-points, 900 empty bands, 150 eV screening cutoff): 19 s on 16 vCPUs (Intel Xeon).", "Our DFT code, DD-RSH-CAM single point (9 atoms, 81 k-points): 2.3 min on 16 vCPUs (Intel Xeon).", "Our DFT code, DD-RSH-CAM's screened stand-in single point with band energies (9 atoms, 81 k-points, bands at 6 k-points): 3.5 min on 16 vCPUs (Intel Xeon).", "Our DFT code, r²SCAN single point (9 atoms, 48 k-points): 8 s on 4 vCPUs (Intel Xeon).", "Our DFT code, HSE06 single point with band energies (9 atoms, 81 k-points, bands at 6 k-points): 87 s on 16 vCPUs (AMD EPYC).", "Our DFT code, r²SCAN single point with band energies (9 atoms, 108 k-points, bands at 4 k-points): 9 s on 4 vCPUs (AMD EPYC).", "Our DFT code, r²SCAN DFPT Γ-point phonons, permittivity and Born charges with their ground state (9 atoms, 108 k-points, 375-point k-mesh for the density and further k-points of its own for the field's response): 7.3 min on 16 vCPUs (Intel Xeon).", "Our DFT code, r²SCAN DFPT Γ-point phonons with their ground state (9 atoms, 432 k-points): 4.2 min on 16 vCPUs (Intel Xeon).", "pydefect, finite-size charge corrections, 11 runs: 3 to 4 s each on 4 vCPUs, summing to 39 s.", "Its runs, timed or not, include those on the perfect crystal, and the semilocal search for the defect's structures."]}}